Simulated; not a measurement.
{"material": "amorphous Ga₆₁Si₂₄In₈Zn₇ oxide", "nominal_atomic_percent": {"Ga": 23.6, "In": 3.09, "O": 61.32, "Si": 9.28, "Zn": 2.71}, "how_its_cells_were_made": "The learned potential PET-MAD-S 1.6 cooled 6 melts of about 97 atoms (starting temperature 3300 to 4100 K) at 72 to 91 K/ps, with its pressure corrected to DFT's, to 45% of their starting temperature, and then to 300 K in a few ps. VASP, in r²SCAN+rVV10 without spin, then relaxed each glass's atoms and volume at 0 K. Springs kept the hot anions from pairing. So fast a quench leaves more disorder than a real glass has, and the composition may really crystallise or unmix.", "cell": "Number 1 of 6. One cell's values scatter about the glass's.", "atoms_in_the_cell": {"Ga": 23, "In": 3, "O": 60, "Si": 9, "Zn": 3}, "structure": {"method": "A learned potential's quench, last relaxed in r²SCAN+rVV10 by our DFT code.", "cubic_cell_side_angstrom": 10.667, "positions_angstrom": {"Ga": [[7.57, 7.51, 6.66], [3.52, 5.61, 7.12], [6.55, 5.37, 7.98], [2.41, 3.01, 6.05], [6.91, 10.01, 1.33], [4.38, 0.51, 6.65], [6.33, 4.97, 2.15], [1.17, 3.69, 8.58], [6.76, 7.29, 10.19], [3.3, 3.47, 3.15], [4.62, 3.34, 8.77], [8.97, 10.32, 8.26], [9.86, 8.69, 5.55], [3.85, 8.49, 8.77], [8.08, 2.12, 2.31], [9.83, 5.83, 3.11], [5.14, 5.39, 4.6], [7.87, 4.48, 5.42], [7.41, 7.8, 3.67], [0.95, 6.12, 1.09], [9.44, 8.41, 1.11], [0.44, 2.45, 3.49], [8.91, 4.31, 0.27]], "In": [[9.99, 1.14, 0.29], [4.14, 5.79, 0.01], [3.25, 0.09, 3.82]], "O": [[9.02, 2.74, 10.01], [2.14, 3.32, 1.75], [6.33, 3.67, 4.49], [3.22, 1.23, 0.68], [3.82, 4.53, 5.66], [10.01, 9.86, 4.23], [4.13, 9.95, 2.12], [0.82, 7.88, 5.93], [2.97, 9.59, 10.24], [2.0, 8.38, 8.31], [4.65, 5.31, 8.55], [0.61, 3.09, 6.88], [9.92, 2.28, 2.09], [8.63, 7.38, 5.08], [6.75, 7.22, 8.33], [6.57, 6.14, 3.53], [8.74, 9.04, 7.01], [4.78, 1.5, 8.51], [8.47, 5.95, 9.97], [9.65, 1.15, 7.48], [5.77, 1.38, 5.87], [10.5, 4.76, 9.13], [4.12, 7.48, 7.07], [2.91, 3.52, 7.85], [10.15, 5.01, 1.41], [7.58, 3.78, 1.59], [7.02, 1.39, 3.54], [4.03, 9.65, 5.46], [6.24, 8.22, 5.52], [5.43, 10.55, 10.62], [6.12, 5.84, 0.56], [10.09, 1.88, 4.87], [0.98, 6.3, 2.98], [10.14, 10.18, 9.67], [6.48, 3.65, 8.6], [0.24, 7.66, 0.34], [7.94, 0.78, 1.02], [2.19, 5.73, 10.55], [4.85, 7.73, 10.1], [9.21, 4.6, 4.23], [1.36, 2.51, 10.02], [4.52, 4.78, 2.77], [3.94, 3.53, 10.49], [1.75, 5.86, 7.35], [7.29, 0.45, 8.75], [10.41, 9.97, 1.67], [6.67, 9.2, 2.87], [4.98, 9.85, 8.03], [4.4, 2.0, 3.65], [1.33, 0.82, 3.14], [6.45, 5.59, 6.11], [8.5, 3.16, 6.58], [1.79, 9.11, 3.44], [8.54, 5.69, 7.37], [1.84, 3.4, 4.3], [8.88, 7.32, 2.48], [2.87, 1.23, 5.91], [3.99, 7.09, 4.57], [7.78, 8.69, 0.22], [10.36, 7.25, 8.28]], "Si": [[5.89, 2.09, 4.43], [2.63, 2.69, 0.36], [4.64, 8.15, 5.64], [9.89, 2.3, 6.38], [3.85, 10.43, 0.65], [5.72, 0.27, 9.03], [9.5, 5.92, 8.66], [0.5, 10.06, 3.14], [1.1, 7.33, 7.45]], "Zn": [[7.97, 2.46, 8.41], [1.08, 9.05, 9.96], [2.06, 7.35, 4.15]]}}, "density": {"method": "The volume that VASP's r²SCAN+rVV10 gave after the learned potential's quench.", "known_error": "It was 4% from the measured density (root mean square) in 45 oxide glasses and dense films.", "g_per_cm3": 4.59}, "thermal_conductivity": {"method": "Calculated by the harmonic theory of Allen and Feldman, in r²SCAN+rVV10 without spin, by our plane-wave PAW DFT code. That relaxed the cell's atoms again at its volume, to 0.003 eV/Å, and found its force constants by perturbation theory, at 500 eV and Γ. They were interpolated to 4×4×4 wavevectors, with the long-ranged forces of the Born charges. A mode's diffusivity sums its couplings to the others by the heat flux, and we gave that sum's delta function a Gaussian's standard deviation of 1.2 meV, which is four spacings of the lower half of the modes. The modes have Bose–Einstein statistics, and the structure is frozen at every temperature. Anharmonicity, the long free paths of sound waves, any electrons' heat and a film's interfaces are left out.", "known_error": "It usually reads low, and it failed its check on films. For about 55 bulk oxide glasses at room temperature, it gave a median 0.8 of the measured value, and 0.65 to 1.1 for eight in ten. About a quarter of those were measured as diffusivities, which we multiplied by our own heat capacities. For 19 oxide and nitride films the median was 0.8 too, but that range was 0.5 to 1.6, and it predicted the changes between one laboratory's films no better than assuming none. In–Zn and In–Ga–Zn oxides read 0.45 to 0.75, and no oxide of Hf or Zr could be checked. Other temperatures are nearly unchecked, and the cold values can be much lower still, as Si₃N₄'s was at 100 K.", "at_300_k_w_per_m_k": 0.742, "along_x_y_and_z_at_300_k_w_per_m_k": [0.796, 0.701, 0.729], "by_temperature_w_per_m_k": {"100 K": 0.426, "150 K": 0.558, "200 K": 0.643, "250 K": 0.701, "300 K": 0.742, "400 K": 0.795, "500 K": 0.825, "600 K": 0.844}}, "dielectric_response": {"method": "Perturbation theory in r²SCAN+rVV10 by our DFT code, on a shifted 2×2×2 mesh, with the ions' part from the harmonic modes at Γ. One soft mode can dominate that part in a cell.", "known_error": "These weren't themselves checked against measurements. In 356 oxide cells both constants were a median 2% above those of a method in VASP, whose static constant erred by about 25% against measured oxides. That one was 1.6 to 1.8 times too high for five of nine films with much La or Zr, and only 0.4 to 0.6 of the four highest measured constants, those of Nb₂O₅, SrTa₂O₆, LaLuO₃ and a bismuth borate.", "electronic_dielectric_constant": 3.23, "static_dielectric_constant": 9.76, "mean_born_charges_e": {"Ga": 2.94, "In": 3.2, "O": -1.89, "Si": 3.26, "Zn": 2.19}}, "run_times": ["r²SCAN+rVV10 relaxation, perturbation theory with a field and Allen–Feldman sums in our DFT code (98 atoms): 612 s on 16 vCPUs (AMD EPYC)."]}